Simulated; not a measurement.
{"material": "amorphous Ta₅₀Ti₃₀Bi₂₀ oxide", "nominal_atomic_percent": {"Bi": 6.35, "O": 68.25, "Ta": 15.87, "Ti": 9.52}, "how_its_cells_were_made": "The learned potential PET-MAD-S 1.6 cooled 6 melts of about 99 atoms (starting temperature 4100 to 4400 K) at 90 to 96 K/ps, with its pressure corrected to DFT's, to 45% of their starting temperature, and then to 300 K in a few ps. VASP, in r²SCAN+rVV10 without spin, then relaxed each glass's atoms and volume at 0 K. Springs kept the hot anions from pairing. So fast a quench leaves more disorder than a real glass has, and the composition may really crystallise or unmix.", "cell": "Number 1 of 6. One cell's values scatter about the glass's.", "atoms_in_the_cell": {"Bi": 6, "O": 69, "Ta": 16, "Ti": 10}, "structure": {"method": "A learned potential's quench, last relaxed in r²SCAN+rVV10 by our DFT code.", "cubic_cell_side_angstrom": 10.94, "positions_angstrom": {"Bi": [[9.49, 1.36, 4.18], [4.46, 10.46, 9.11], [10.91, 4.76, 3.38], [1.48, 8.98, 9.96], [4.69, 2.11, 0.9], [5.95, 8.03, 2.63]], "O": [[6.94, 5.38, 1.49], [9.05, 3.22, 3.23], [4.44, 6.65, 1.75], [6.23, 8.99, 8.4], [9.83, 10.85, 2.37], [6.77, 10.68, 6.18], [7.77, 9.37, 1.75], [5.95, 0.18, 0.39], [6.36, 3.34, 3.6], [8.41, 7.44, 9.36], [4.43, 9.38, 1.9], [10.87, 6.66, 4.95], [8.75, 0.8, 7.82], [7.18, 5.96, 7.52], [5.11, 9.28, 4.36], [2.2, 5.45, 8.53], [5.15, 6.16, 4.27], [7.13, 3.32, 7.89], [1.97, 4.48, 2.84], [2.24, 0.22, 2.16], [0.48, 5.13, 0.78], [4.95, 5.9, 9.2], [0.41, 7.31, 9.2], [4.82, 4.84, 6.83], [7.18, 2.31, 1.18], [3.23, 8.04, 8.63], [1.27, 3.43, 10.0], [3.26, 5.09, 0.03], [6.42, 7.1, 10.85], [4.06, 2.95, 8.23], [7.93, 5.51, 5.14], [1.16, 9.07, 6.39], [9.64, 6.2, 7.27], [4.61, 4.24, 1.94], [0.57, 0.8, 5.97], [7.02, 7.78, 5.5], [8.85, 0.22, 10.78], [2.52, 6.97, 3.53], [2.56, 9.73, 4.5], [5.38, 3.62, 10.44], [4.1, 9.92, 6.81], [0.7, 0.63, 10.5], [9.75, 3.49, 7.22], [2.54, 0.4, 8.09], [7.86, 1.96, 5.45], [9.78, 5.13, 9.74], [2.09, 7.39, 0.25], [3.09, 1.34, 5.49], [5.2, 7.3, 6.97], [0.26, 8.75, 3.4], [1.97, 3.19, 7.09], [0.04, 2.24, 1.53], [10.34, 9.72, 8.88], [9.47, 2.51, 9.9], [0.4, 1.67, 8.32], [9.28, 8.55, 6.62], [5.49, 2.14, 6.01], [4.84, 0.94, 3.32], [0.19, 9.38, 0.87], [0.22, 3.24, 4.86], [9.32, 7.28, 1.09], [9.06, 4.4, 1.04], [7.53, 0.73, 3.21], [2.49, 6.87, 6.07], [7.33, 5.02, 9.66], [3.64, 4.04, 4.67], [3.35, 1.44, 10.25], [5.88, 0.91, 8.5], [8.87, 7.87, 3.65]], "Ta": [[7.58, 0.25, 1.23], [9.98, 0.66, 9.25], [3.75, 2.98, 6.18], [1.44, 7.99, 4.68], [7.1, 1.44, 7.19], [10.59, 3.45, 0.12], [3.6, 5.32, 3.18], [2.15, 10.7, 6.27], [6.47, 7.19, 8.86], [8.99, 7.12, 5.39], [3.41, 6.53, 7.6], [8.75, 4.75, 8.16], [1.67, 5.78, 10.39], [0.55, 0.27, 1.39], [8.31, 6.01, 0.16], [5.72, 9.16, 6.14]], "Ti": [[5.04, 5.51, 0.46], [5.54, 4.08, 8.69], [2.26, 2.16, 8.97], [9.85, 7.95, 8.28], [6.26, 1.73, 4.26], [0.33, 2.6, 6.57], [9.7, 8.78, 2.22], [3.76, 10.4, 3.16], [7.59, 3.7, 2.22], [6.18, 5.97, 5.74]]}}, "density": {"method": "The volume that VASP's r²SCAN+rVV10 gave after the learned potential's quench.", "known_error": "It was 4% from the measured density (root mean square) in 45 oxide glasses and dense films.", "g_per_cm3": 7.27}, "thermal_conductivity": {"method": "Calculated by the harmonic theory of Allen and Feldman, in r²SCAN+rVV10 without spin, by our plane-wave PAW DFT code. That relaxed the cell's atoms again at its volume, to 0.003 eV/Å, and found its force constants by perturbation theory, at 500 eV and Γ. They were interpolated to 4×4×4 wavevectors, with the long-ranged forces of the Born charges. A mode's diffusivity sums its couplings to the others by the heat flux, and we gave that sum's delta function a Gaussian's standard deviation of 1.1 meV, which is four spacings of the lower half of the modes. The modes have Bose–Einstein statistics, and the structure is frozen at every temperature. Anharmonicity, the long free paths of sound waves, any electrons' heat and a film's interfaces are left out.", "known_error": "It usually reads low, and it failed its check on films. For about 55 bulk oxide glasses at room temperature, it gave a median 0.8 of the measured value, and 0.65 to 1.1 for eight in ten. About a quarter of those were measured as diffusivities, which we multiplied by our own heat capacities. For 19 oxide and nitride films the median was 0.8 too, but that range was 0.5 to 1.6, and it predicted the changes between one laboratory's films no better than assuming none. In–Zn and In–Ga–Zn oxides read 0.45 to 0.75, and no oxide of Hf or Zr could be checked. Other temperatures are nearly unchecked, and the cold values can be much lower still, as Si₃N₄'s was at 100 K.", "at_300_k_w_per_m_k": 0.762, "along_x_y_and_z_at_300_k_w_per_m_k": [0.816, 0.719, 0.75], "by_temperature_w_per_m_k": {"100 K": 0.362, "150 K": 0.511, "200 K": 0.622, "250 K": 0.703, "300 K": 0.762, "400 K": 0.837, "500 K": 0.88, "600 K": 0.906}}, "dielectric_response": {"method": "Perturbation theory in r²SCAN+rVV10 by our DFT code, on a shifted 2×2×2 mesh, with the ions' part from the harmonic modes at Γ. One soft mode can dominate that part in a cell.", "known_error": "These weren't themselves checked against measurements. In 356 oxide cells both constants were a median 2% above those of a method in VASP, whose static constant erred by about 25% against measured oxides. That one was 1.6 to 1.8 times too high for five of nine films with much La or Zr, and only 0.4 to 0.6 of the four highest measured constants, those of Nb₂O₅, SrTa₂O₆, LaLuO₃ and a bismuth borate.", "electronic_dielectric_constant": 5.13, "static_dielectric_constant": 30.8, "mean_born_charges_e": {"Bi": 4.62, "O": -2.65, "Ta": 6.37, "Ti": 5.29}}, "run_times": ["r²SCAN+rVV10 relaxation, perturbation theory with a field and Allen–Feldman sums in our DFT code (101 atoms): 588 s on 16 vCPUs (AMD EPYC)."]}